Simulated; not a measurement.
{"formula": "Hf4TiIn3", "space_group": "P4/mmm", "property": "Bader charges", "method": {"name": "r²SCAN, with Bader's analysis of the density", "program": "our DFT code", "known_error": "In our tests on over 100 crystals, our DFT code's and VASP's mean charges of an element differed by 0.01 e in the median, and by about 0.3 e at most, in perchlorates, where our DFT code's match a calculation with all the electrons."}, "notes": ["Sites are numbered by element in the order of the structure's list, and are given only where an element's atoms differ by 0.05 e or more.", "A Bader charge is not an oxidation state: in a salt it's usually smaller, and in an alloy it also counts how the atoms share the space.", "Our own script averages the atoms' charges, and gives any maximum of the density on a bond between two like atoms of a non-metal or metalloid to those atoms.", "Electrons between the atoms, as in an electride, count as an atom's unless the density has a maximum there.", "The values leave out spin–orbit coupling."], "structure": {"cell": {"a": 3.079, "c": 17.787}, "sites": [["Hf", "2g", 0, 0, 0.1169], ["Hf", "2g", 0, 0, 0.3753], ["Ti", "1c", 0.5, 0.5, 0], ["In", "1d", 0.5, 0.5, 0.5], ["In", "2h", 0.5, 0.5, 0.2485]], "relaxed_in": "r²SCAN", "starting_structure": "a calculated one from the Alexandria database"}, "values": {"mean_charges_e": {"Hf": 0.43, "Ti": 0.66, "In": -0.79}, "charges_of_unlike_sites_e": {"Hf1": 0.08, "Hf2": 0.78}, "mean_basin_volumes_Å3": {"Hf": 20.2, "Ti": 14.4, "In": 24.4}}, "ground_state": {"method": "r²SCAN", "program": "our DFT code", "energy_above_hull_meV_per_atom": 43, "magnetic_order": "none"}, "run_times": {"this_property": ["Our DFT code, r²SCAN single point with Bader charges (8 atoms, 484 k-points): 31 s on 4 vCPUs (AMD EPYC)."]}}